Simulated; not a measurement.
{"formula": "HfZrO4", "space_group": "Cmmm", "property": "spin–orbit splittings at the band edges", "method": {"name": "r²SCAN with spin–orbit coupling", "program": "dft", "known_error": "In our tests on 11 semiconductors with no atom heavier than tellurium, r²SCAN's split-off energies were typically 5% under the measured ones (in Carrier and Wei, arXiv:cond-mat/0403409), while its gaps are usually too narrow, and its spin splittings have had only one test against measurement (Sakano et al., arXiv:1205.3005)."}, "notes": ["The bands, and so the gap, were made self-consistent with spin–orbit coupling, with no atom moved.", "The crystal has an inversion, which with time reversal keeps every level twofold, so no band's spins are split.", "The remaining notes are on the crystal's structure and ground state.", "The gap in r²SCAN is typically 20 to 30% too narrow, by our tests."], "caution": "The crystal's structure or ground state is in some doubt; see the notes after the results.", "values": {"r²SCAN_gap_without_the_coupling_eV": 4.2, "r²SCAN_gap_with_the_coupling_eV": 4.2, "valence_top_at": "Γ", "conduction_bottom_at": "Γ", "valence_spin_splitting_meV": 0, "valence_spin_splitting_coefficient_α_eV_Å": 0, "conduction_spin_splitting_meV": 0, "conduction_spin_splitting_coefficient_α_eV_Å": 0}, "structure": {"cell": {"a": 6.856, "b": 6.871, "c": 3.239}, "sites": [["Hf", "2a", 0, 0, 0], ["Zr", "2c", 0.5, 0, 0.5], ["O", "4g", 0.3043, 0, 0], ["O", "4j", 0, 0.1935, 0.5]], "relaxed_in": "r²SCAN", "starting_structure": "a calculated one from the Materials Project"}, "ground_state": {"method": "r²SCAN", "program": "dft", "energy_above_hull_meV_per_atom": 52, "magnetic_order": "none"}, "notes_on_the_results": {"notes": ["Without the coupling, neither edge is a threefold level that lies clear of the other bands, so no split-off energy is given.", "The remaining notes are on the crystal's structure and ground state.", "Another structure of this formula, one from the Materials Project in space group I4_1md, lies 15 meV per atom below the crystal."]}, "run_times": {"this_property": ["r²SCAN+SOC single point with band energies (6 atoms, 128 k-points, with a search for the band edges): 36 s on 16 vCPUs (AMD EPYC)."]}}